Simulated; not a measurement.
{"property": "how strain changes a point defect's energies", "host": "L1₂ Al3Sc", "formula": "Al3Sc", "defect": "Pd on a site of Al", "symbol": "Pd_Al", "method": "Plane-wave PAW DFT, in a supercell of 108 sites with 6×6×6 k-points, Methfessel–Paxton smearing of 0.2 eV and the defect's own symmetry, at 0 K and without vibrations, dispersion or spin–orbit coupling. It started on that site and was rattled and relaxed, and no other site was searched. PBEsol relaxed the atoms to 0.005 eV/Å without strain, and to 0.01 at each strain of the series. r²SCAN and RPBE each moved the atoms again, without strain. Each method has its own lattice and elastic constants, and its cutoff's middle is 390 eV in PBEsol, 450 eV in r²SCAN and 390 eV in RPBE. Each relaxed cell was searched for lower electronic states of that symmetry. A strained one starts from the unstrained structure and magnetic order, so another form may come lower under strain. Dipoles come from the stress less the perfect supercell's, averaged over the defect's own symmetry.", "known_error": "On about 4×4×4 k-points the main method (PBEsol, or RPBE in Fe, Co and Ni) missed 63 measured volumes of solutes and vacancies in elemental metals by just over 25% of their mean size on average, with every clear sign right, which narrowly fails a mark that was set beforehand. It was worst in iron and for both vacancies that were checked, whose contractions came out about twice the measured ones. No compound was checked. The series' departures from straight lines depend on the k-mesh, and are unsure.", "definitions": "Strain and stress are positive in tension. The conventional cell's a lies along x and its b in the plane of x and y, and tensors are listed as xx, yy, zz, yz, xz and xy. The elastic dipole is minus the formation energy's slope in the strain, with the atoms' chemical potentials fixed. The relaxation volume is that energy's slope in the pressure, where 1 Å³ is 6.24 meV/GPa. It's the crystal's change of volume at a fixed number of sites. An atom's listed neighbours are only its nearest, and may leave out bonds that are over about a tenth longer. Under biaxial strain the crystal is a film on the named plane with a free face, and under uniaxial stress a bar along the named direction with free sides, both by linear elasticity. Slopes are for the printed orientation under each equivalent plane or direction. The series takes at each sign the one that lowers the energy most, as if the defect could turn.", "notes": [], "host_crystal": {"space_group": "Pm-3m", "a_b_c_Å": {"PBEsol": [4.071, 4.071, 4.071], "r²SCAN": [4.086, 4.086, 4.086], "RPBE": [4.138, 4.138, 4.138]}, "volume_per_atom_Å3": {"PBEsol": 16.87, "r²SCAN": 17.06, "RPBE": 17.71}, "bulk_modulus_GPa": {"PBEsol": 92, "r²SCAN": 94, "RPBE": 83}, "elastic_constants_in_PBEsol_GPa": {"C11": 192, "C12": 42, "C44": 78}}, "structure_in_PBEsol": {"point_group_within_0.04_Å": "4/mmm", "in_words": "One Pd has 8 Al at 2.79 Å and 4 Sc at 2.95 Å, and lies on a site of Al, which in the perfect crystal has 12 neighbours at a mean 2.88 Å.", "nearest_atoms_Å": ["Pd 0.00 0.00 0.00", "Al 1.96 -1.98 0.00", "Al 1.96 0.00 -1.98", "Al 1.96 0.00 1.98", "Al -1.96 -1.98 0.00", "Al -1.96 0.00 -1.98", "Al 1.96 1.98 0.00", "Al -1.96 0.00 1.98", "Al -1.96 1.98 0.00", "Sc 0.00 -2.08 -2.08", "Sc 0.00 -2.08 2.08", "Sc 0.00 2.08 -2.08", "Sc 0.00 2.08 2.08"]}, "Bader_charges_and_volumes_in_PBEsol": "Pd -1.82 e and 24.2 Å³; the perfect host's Al -0.36 e and 18.4 Å³; the perfect host's Sc +1.09 e and 12.2 Å³", "elastic_dipole_eV": {"PBEsol": [-2.7, 0.0, 0.0, 0.0, 0.0, 0.0], "r²SCAN": [-2.3, 0.1, 0.1, 0.0, 0.0, 0.0], "RPBE": [-2.0, 0.2, 0.2, 0.0, 0.0, 0.0]}, "relaxation_volume_Å3": {"PBEsol": -1.6, "r²SCAN": -1.2, "RPBE": -1.1}, "slopes_of_the_formation_energy": {"meV_per_%_of_biaxial_strain": {"(0 0 1), (0 1 0)": {"PBEsol": 28, "r²SCAN": 22, "RPBE": 19}, "(1 0 0)": {"PBEsol": -11, "r²SCAN": -11, "RPBE": -12}}, "meV_per_%_of_strain_under_uniaxial_stress": {"[1 0 0]": {"PBEsol": 27, "r²SCAN": 23, "RPBE": 21}, "[0 1 0], [0 0 1]": {"PBEsol": -5, "r²SCAN": -5, "RPBE": -5}}}, "agreement_of_the_methods": "Each of the defect's volumes and slopes has 3 methods. Of the 4 that aren't close to zero, they agree on every sign, and their range is a median 26% of the largest size.", "series_in_PBEsol": {"hydrostatic_pressure": {"volume_change_%": [-1.5, 0.0, 1.5], "pressure_GPa": [1.42, 0.0, -1.33], "defect": {"change_in_formation_energy_meV": [-14, 0, 14], "mean_distance_from_Pd_to_its_8_nearest_Al_Å": [2.775, 2.786, 2.797]}}, "biaxial_strain_on_(0 0 1)_unless_another_is_named": {"strain_%": [-2.0, -1.0, 0.0, 1.0, 2.0], "stress_GPa": [-4.75, -2.26, 0.0, 2.05, 3.88], "volume_change_per_unit_strain": 1.56, "defect": {"plane": ["(0 0 1)", "(0 0 1)", null, "(1 0 0)", "(1 0 0)"], "change_in_formation_energy_meV": [-60, -29, 0, -11, -22], "mean_distance_from_Pd_to_its_8_nearest_Al_Å": [2.753, 2.77, 2.786, 2.787, 2.787]}}, "uniaxial_stress_along_[1 0 0]_unless_another_is_named": {"strain_%": [-1.0, 0.0, 1.0], "stress_GPa": [-1.79, 0.0, 1.74], "volume_change_per_unit_strain": 0.64, "defect": {"direction": ["[1 0 0]", null, "[0 1 0]"], "change_in_formation_energy_meV": [-28, 0, -5], "mean_distance_from_Pd_to_its_8_nearest_Al_Å": [2.775, 2.786, 2.787]}}}, "run_times": ["PBEsol relaxation, in the DFT code (108 atoms): 19 s on 32 vCPUs (Intel Xeon).", "PBEsol relaxation and search for lower states of the perfect supercell, in the DFT code (108 atoms): 32 s on 32 vCPUs (AMD EPYC).", "PBEsol relaxation and search for lower states, in the DFT code (108 atoms): 196 s on 32 vCPUs (AMD EPYC 9755).", "PBEsol relaxations and searches for lower states under strain of the perfect supercell, in the DFT code, 5 runs (108 atoms): 64 to 221 s each on 32 vCPUs (AMD EPYC).", "PBEsol relaxations and searches for lower states under strain, in the DFT code, 3 runs (108 atoms): 422 to 967 s each on 32 vCPUs (AMD EPYC 9755).", "r²SCAN relaxation and search for lower states of the perfect supercell, in the DFT code (108 atoms): 53 s on 32 vCPUs (AMD EPYC).", "r²SCAN relaxation and search for lower states, in the DFT code (108 atoms): 431 s on 32 vCPUs (AMD EPYC 9755).", "RPBE relaxation and search for lower states of the perfect supercell, in the DFT code (108 atoms): 46 s on 32 vCPUs (AMD EPYC).", "RPBE relaxation and search for lower states, in the DFT code (108 atoms): 365 s on 32 vCPUs (AMD EPYC 9755)."]}